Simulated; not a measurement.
{"formula": "PbHf(AsO4)2", "space_group": "C2/m", "property": "effective masses", "method": {"name": "r²SCAN without spin–orbit coupling or phonons, as the bare bands' conductivity masses, averaged over each edge's carriers at 300 K", "program": "The DFT code and BoltzTraP2 26.3.1", "known_error": "Without spin–orbit coupling, masses in compounds of Tl, Pb, Bi, Po or At can be far off, and in our tests on two lead chalcogenides were about four times the measured ones or more."}, "notes": ["A carrier's mass is the harmonic mean over directions.", "The distance to the next band is the least at one k-point, among the states within 0.1 eV of the edge.", "Spin–orbit coupling on its heavy atoms can change the masses markedly.", "Coordinates of k are in the reciprocal axes of the conventional cell.", "The remaining notes are on the crystal's structure and ground state.", "The gap in r²SCAN is typically 20 to 30% too narrow, by our tests.", "With spin–orbit coupling a gap in r²SCAN is usually too narrow, so it needn't be nearer the real one than the gap without."], "structure": {"cell": {"a": 8.506, "b": 5.596, "c": 7.599, "beta": 91.73}, "sites": [["Pb", "2a", 0, 0, 0], ["Hf", "2c", 0, 0, 0.5], ["As", "4i", 0.3637, 0, 0.7274], ["O", "4i", 0.2342, 0, 0.5564], ["O", "4i", 0.2933, 0, 0.9277], ["O", "8j", 0.0224, 0.2519, 0.2986]], "relaxed_in": "r²SCAN", "starting_structure": "a calculated one, made by putting other elements into a structure from the Materials Project or the Crystallography Open Database and relaxing it with the learned potential PET-OMat"}, "values": {"electron_mass_mₑ": 0.71, "electron_masses_by_direction_mₑ": {"along b": 0.47, "at 9° from [10−1]": 0.74, "at 15° from [101]": 1.4}, "electron_density_of_states_mass_mₑ": 0.75, "effective_density_of_conduction_states_at_300_K_per_cm3": 1.6e+19, "conduction_bottom_at": "zone-boundary point k = (1, 0, −0.5)", "distance_to_the_next_conduction_band_eV": 0.78, "hole_mass_mₑ": 1.8, "hole_masses_by_direction_mₑ": {"at 5° from [10−1]": 1.0, "at 2° from [101]": 2.2, "along b": 4.3}, "hole_density_of_states_mass_mₑ": 3.0, "effective_density_of_valence_states_at_300_K_per_cm3": 1.3e+20, "valence_top_at": "zone-boundary point k = (0.5, 0.5, −0.5)", "distance_to_the_next_valence_band_eV": 0.17}, "ground_state": {"method": "r²SCAN", "program": "dft", "energy_above_hull_meV_per_atom": 8, "magnetic_order": "none"}, "run_times": {"this_property": ["r²SCAN single point with band energies (12 atoms, 48 k-points, bands at 82 k-points): 20 s on 4 vCPUs (Intel Xeon).", "r²SCAN single point with band energies, 4 runs (12 atoms, 48 k-points): from 10 s (bands at 320 k-points) to 19 s (bands at 283 k-points) on 16 vCPUs (Intel Xeon), summing to 55 s.", "BoltzTraP2, band interpolation and Boltzmann transport (12 atoms, 4 bands, 582 irreducible k-points): 6 s on 4 vCPUs (Intel Xeon).", "Together these used 16 vCPU-minutes."]}}